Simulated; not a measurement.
{"formula": "AgTiO(AsO4)", "space_group": "C2/c", "property": "orbital make-up of the electronic states", "method": {"name": "r²SCAN, with Löwdin's projections of the states", "program": "our DFT code", "known_error": "In our tests on 61 crystals, our DFT code and VASP agreed within 0.05 eV on a centre and 1 point on a share nine times in ten, but another choice of orbitals often changes a share by 10 to 60% of itself, and typically moves a centre by 0.1 eV, or by 0.3 for an early metal's d and 0.7 for a metal's p."}, "notes": ["Our DFT code projects the states on free atoms' orbitals, made orthogonal by Löwdin's method, and our own script averages over energy, so counts and shares are approximate.", "A shell's centre is the mean energy of the middle 80% of its filled states, over all its element's atoms, and its marks are the means around their 10% and 90% points. Its count includes its share of the bonds, so a formally empty shell has one too.", "What a shell has below the lowest energy that is counted, as in the 2s bands of N, O and F, is left out, so its count can be short.", "Energies are from the valence-band top, and states are counted down to −12 eV, or −17 for As 4s. A shell may have gaps between its marks, so its centre is a mean and needn't be a level. Weight in a distant band can pull a mark far out, and the centre too.", "The shares of the highest filled and the lowest empty state are means over any states that are degenerate with them. Those within 0.3 eV can differ, since a flatter band nearby can outweigh that state.", "The rest of the states lies in shells that aren't named, such as most elements' outer s, or in no orbital, as between the atoms. Most metals' empty p shells aren't projected on, so their neighbours' counts and shares take in part of that weight.", "The remaining notes are on the crystal's structure and ground state.", "r²SCAN puts Cu's and Ag's filled d levels too high, so such a compound's gap is typically 0.8 to 1.5 eV too narrow, and can close."], "values": {"filled_shells": {"Ag 4d": {"electrons_per_atom": 9.9, "centre_eV": -1.13, "lower_mark_eV": -3.1, "upper_mark_eV": -0.3}, "Ti 3d": {"electrons_per_atom": 1.9, "centre_eV": -4.24, "lower_mark_eV": -6.8, "upper_mark_eV": -1.6}, "As 4s": {"electrons_per_atom": 0.5, "centre_eV": -9.83, "lower_mark_eV": -10.0, "upper_mark_eV": -8.8}, "As 4p": {"electrons_per_atom": 1.2, "centre_eV": -6.23, "lower_mark_eV": -6.8, "upper_mark_eV": -3.7}, "O 2p": {"electrons_per_atom": 4.9, "centre_eV": -3.73, "lower_mark_eV": -6.8, "upper_mark_eV": -1.4}}, "shares_within_0.3_eV_of_the_valence_band_top_percent": {"Ag 4d": 64, "O 2p": 30, "Ti 3d": 3, "the rest": 2}, "shares_within_0.3_eV_of_the_conduction_band_bottom_percent": {"Ti 3d": 85, "O 2p": 7, "As 4s": 3, "As 4p": 2, "Ag 4d": 1, "the rest": 3}, "shares_of_the_highest_filled_state_percent": {"Ag 4d": 62, "O 2p": 36, "Ti 3d": 1, "the rest": 2}, "shares_of_the_lowest_empty_state_percent": {"Ti 3d": 80, "O 2p": 7, "As 4s": 6, "Ag 4d": 1, "the rest": 5}}, "structure": {"cell": {"a": 6.789, "b": 8.902, "c": 7.179, "beta": 114.47}, "sites": [["Ag", "4e", 0, 0.3252, 0.25], ["Ti", "4a", 0, 0, 0], ["As", "4e", 0, 0.6833, 0.25], ["O", "4e", 0, 0.0583, 0.25], ["O", "8f", 0.0988, 0.2092, 0.6133], ["O", "8f", 0.1924, 0.431, 0.914]], "relaxed_in": "r²SCAN", "starting_structure": "a calculated one from the Alexandria database"}, "ground_state": {"method": "r²SCAN", "program": "our DFT code", "energy_above_hull_meV_per_atom": 4, "magnetic_order": "none"}, "run_times": {"this_property": ["Our DFT code, r²SCAN single point with density of states (16 atoms, 100 k-points, 1,089-point k-mesh for the density of states): 35 s on 16 vCPUs (AMD EPYC)."]}}